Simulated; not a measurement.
{"formula": "TiAuSi", "space_group": "Pnma", "property": "Mössbauer parameters", "of": {"nucleus": "197Au"}, "method": {"name": "r²SCAN", "program": "dft", "known_error": "Those of linear gold(I) were 11 to 38% too small, and those of square-planar gold(III) up to 1.9 mm/s off, most of all where the measured one is near zero."}, "notes": ["Spin–orbit coupling is left out, which can move the gradients at and beside Au. In our tests it moved some heavy elements' by next to nothing, and Bi's in Bi₂Se₃ by over half.", "Where the asymmetry is near 1, the signs and Vzz's axis say little.", "The line was fitted to shifts from −1.47 to +2.45 mm/s, so one outside that range may be further off."], "structure": {"cell": {"a": 6.432, "b": 3.895, "c": 7.535}, "sites": [["Ti", "4c", 0.0206, 0.25, 0.1745], ["Au", "4c", 0.1623, 0.25, 0.5732], ["Si", "4c", 0.2593, 0.25, 0.8824]], "relaxed_in": "r²SCAN", "starting_structure": "a calculated one from the Alexandria database"}, "values": {"sites": {"Au": {"isomer_shift_mm_per_s": null, "quadrupole_splitting_mm_per_s": -1.06, "Vzz_1e21_V_per_m2": -8.9, "asymmetry": 0.87, "Vzz_axis": "at 44° to its shortest bond (to Si)"}}}, "ground_state": {"method": "r²SCAN", "program": "dft", "energy_above_hull_meV_per_atom": 48, "magnetic_order": "none"}, "notes_on_the_results": {"notes": ["The parameters are for atoms at rest. Velocities are for the γ ray of 77.3 keV. The splitting has the sign of eQVzz, for the ground level's tabulated quadrupole moment Q of +547 mb (Stone, IAEA, INDC(NDS)-0833, 2021).", "At Au the isomer shift comes out as +3.20 mm/s.", "By Löwdin's projections in the DFT code, Au's d orbitals hold 9.52 electrons, and dxy + dx²−y² − (dxz + dyz)/2 − dz² is +0.05, with z along the axis of Vzz. These counts move charge from anions to cations, so they compare only between sites with like neighbours, and to about 0.03 electron. A positive imbalance makes Vzz more positive, but uneven p orbitals, which aren't counted, often outweigh it.", "The isomer shift is against a source in Pt, from the density at the nucleus by a straight line that is fitted to the measured shifts of 12 sites. It misses those by nearly a fifth of their range, so the shift isn't given as a value."]}, "run_times": {"this_property": ["r²SCAN single point with electric field gradients (12 atoms, 924 k-points): 79 s on 4 vCPUs (Intel Xeon).", "r²SCAN single point with electric field gradients on a coarser k-mesh as a check (12 atoms, 480 k-points): 67 s on 4 vCPUs (Intel Xeon).", "r²SCAN single point (12 atoms, 480 k-points): 12 s on 16 vCPUs (AMD EPYC).", "Together these used 13 vCPU-minutes."]}}